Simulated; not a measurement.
{"material": "amorphous Si₄₀Ge₇Te₅₃", "family": "infrared chalcogenide glasses", "design": {"base": "Te", "second": "Ge", "second_percent": 7, "third": "Si", "third_percent": 40, "fourth": null, "fourth_percent": 0}, "nominal_atomic_percent": {"Ge": 7.0, "Si": 40.0, "Te": 53.0}, "method": "One cell of this glass, which learned potentials quenched from the melt and DFT then relaxed. One cell's values scatter about the glass's. The melts were cooled under a load, which was chosen to bring six trial glasses near their measured densities. So fast a quench leaves more disorder than a real glass has, and the composition may really crystallise or unmix. VASP then calculated the cells in r²SCAN+rVV10 at one k-point, without spin. A cell counts as relaxed if no force is over 0.15 eV/Å. A learned potential proposes how the ions follow a strain or a field, and directions in which it slides are pinned. That can leave one cell's modulus a fifth too high. The moduli are Voigt's averages, an upper bound. Neighbours are counted within 0.4 Å of the sum of their covalent radii but not across four-membered rings, and their means are over the atoms. The mean bond length averages each kind of bond's median. The formation energy is from the elements' crystals and molecules, whose runs had their own cutoff and k-meshes, with no correction. The electrons' responses are plain r²SCAN's. The spectrum is of independent electrons on a finer mesh, with the empty bands raised by HSE06's shift. Tauc's line is fitted where α is 100,000 to 400,000 per cm. The index is at 1550 nm, from that spectrum alone. The index leaves out the defects' absorption, below the Tauc gap or under 0.25 eV in r²SCAN. A nearly gapless cell's index can be a fifth from the others'.", "check_against_measurements": {"summary": "Against measurements on chalcogenide films and glasses, this method's mean error, and its root-mean-square error in a change, were: density 3% low and 4% (32 cases, and 1 with no value); Young's modulus 14% low and 20% (32 cases); index 7% high and 11% (18 cases); dielectric constant κ 4% high and 24% (8 cases, and 2 with no value); Tauc gap 22% low and 29% (27 cases). Over amorphous materials of all sorts, they were 1% high and 2% for 50 bond lengths, and 1% high and 13% for 53 coordination numbers. Between like materials the Tauc gap did no better than predicting no change. There were too few cases to judge dielectric constant κ. No formation energy or thermal conductivity was compared.", "properties": {"density": {"bar": "met", "least_change_taken_as_resolved": "10%"}, "Young's modulus": {"bar": "missed, with an error in a change of 20%, against a bar of 13% and 44% for predicting no change", "least_change_taken_as_resolved": "22%"}, "refractive index": {"bar": "missed, with an error in a change of 11%, against a bar of 3.5% and 22% for predicting no change", "least_change_taken_as_resolved": "13%"}, "mean bond length": {"bar": "missed, with an error in a change of 2.7% among films, against a bar of 2% and 22% for predicting no change", "least_change_taken_as_resolved": "4%"}, "mean coordination number": {"bar": "missed, with an error in a change of 13% (15% among films), against a bar of 10% and 69% for predicting no change", "least_change_taken_as_resolved": "17%"}}, "failed": {"Tauc gap, between like materials": "an error in a change of 29%, against a bar of 9% and 24% for predicting no change"}}, "atoms_in_the_cell": {"Ge": 7, "Si": 40, "Te": 53}, "density_g_per_cm3": 4.258, "youngs_modulus_gpa": 23.863, "mean_coordination": 2.94, "mean_bond_length_angstrom": 2.512, "formation_energy_ev_per_atom": 0.038, "static_dielectric_constant": 11.875, "refractive_index": 3.146, "tauc_gap_ev": 1.054, "bulk_modulus_gpa": 16.638, "shear_modulus_gpa": 9.462, "electronic_dielectric_constant": 9.128, "hse06_gap_between_levels_at_gamma_ev": 0.689, "failures": [], "structure_from_the_learned_potential": {"cubic_cell_side_angstrom": 14.808, "positions_angstrom": {"Ge": [[6.859, 3.074, 3.627], [7.087, 5.209, 2.315], [12.629, 9.423, 7.213], [9.197, 8.577, 2.533], [14.101, 1.085, 10.57], [9.435, 6.517, 12.007], [8.483, 9.549, 8.168]], "Si": [[1.331, 3.052, 4.184], [1.369, 4.82, 9.952], [13.022, 8.974, 3.568], [5.645, 6.695, 6.213], [14.331, 10.058, 1.924], [13.454, 5.783, 5.697], [6.959, 4.013, 12.891], [14.697, 3.84, 13.379], [13.782, 10.245, 5.338], [2.872, 7.97, 8.891], [12.745, 9.04, 13.103], [9.339, 9.514, 0.31], [0.299, 3.738, 8.068], [7.157, 13.293, 9.057], [6.013, 10.493, 1.318], [7.895, 0.145, 10.552], [13.824, 7.376, 7.456], [0.699, 4.64, 5.863], [6.891, 9.189, 3.103], [14.449, 6.131, 13.119], [12.706, 3.508, 8.266], [6.663, 3.246, 5.986], [4.712, 9.441, 8.511], [13.15, 6.996, 9.688], [7.648, 1.402, 7.03], [10.769, 9.588, 4.032], [13.048, 12.267, 4.488], [0.264, 6.68, 10.919], [3.312, 1.753, 4.658], [9.495, 0.735, 13.706], [0.446, 0.334, 5.925], [1.286, 8.056, 7.143], [6.372, 8.873, 6.884], [14.802, 3.095, 0.773], [6.305, 0.353, 12.312], [13.286, 0.31, 13.849], [5.494, 12.053, 10.183], [14.702, 9.443, 14.437], [12.217, 8.912, 10.728], [2.961, 10.575, 0.816]], "Te": [[3.65, 11.744, 8.476], [1.235, 7.288, 14.688], [13.166, 6.486, 3.259], [12.16, 6.762, 14.011], [11.542, 4.234, 6.158], [2.188, 6.602, 5.324], [12.896, 10.891, 9.324], [9.393, 3.272, 13.144], [5.135, 2.532, 11.971], [1.872, 4.228, 2.018], [1.347, 11.464, 13.89], [8.183, 2.326, 9.312], [9.769, 0.876, 5.73], [7.21, 0.339, 14.682], [14.059, 1.656, 4.158], [8.067, 11.682, 0.572], [13.65, 13.525, 11.951], [12.541, 3.5, 1.568], [6.082, 9.619, 10.658], [11.757, 4.966, 10.152], [4.958, 1.527, 2.762], [9.663, 8.929, 10.678], [5.672, 4.739, 0.162], [1.262, 10.465, 6.343], [1.769, 3.179, 11.857], [11.953, 1.229, 8.906], [3.671, 5.607, 9.253], [7.785, 5.357, 6.737], [9.204, 12.094, 8.247], [11.318, 10.798, 14.193], [5.898, 14.39, 7.175], [10.312, 8.451, 6.355], [5.51, 7.06, 3.533], [4.221, 3.187, 6.544], [7.02, 5.743, 11.078], [4.696, 9.074, 14.538], [7.977, 7.841, 13.901], [1.843, 9.345, 2.7], [1.293, 1.393, 8.1], [4.582, 13.31, 12.176], [2.596, 14.148, 5.045], [9.925, 14.061, 11.699], [11.243, 14.688, 0.539], [6.572, 10.694, 5.123], [9.558, 5.987, 2.6], [4.417, 12.359, 1.868], [1.703, 8.759, 10.974], [9.133, 1.902, 3.181], [12.685, 2.472, 12.605], [14.228, 12.602, 2.279], [13.354, 13.637, 6.583], [10.535, 12.072, 4.211], [0.633, 0.676, 0.289]]}}, "structure_relaxed_by_dft": {"cubic_cell_side_angstrom": 14.849, "positions_angstrom": {"Ge": [[6.917, 3.002, 3.657], [7.164, 5.125, 2.324], [12.631, 9.513, 7.223], [9.188, 8.593, 2.577], [14.165, 1.334, 10.569], [9.477, 6.485, 12.071], [8.37, 9.58, 8.339]], "Si": [[1.311, 3.119, 4.227], [1.363, 4.844, 9.946], [12.999, 9.026, 3.592], [5.637, 6.667, 6.133], [14.292, 10.074, 1.913], [13.485, 5.834, 5.753], [6.966, 3.959, 12.985], [14.801, 3.898, 13.418], [13.769, 10.324, 5.338], [2.836, 8.012, 8.921], [12.75, 9.04, 13.111], [9.342, 9.479, 0.337], [0.291, 3.732, 8.087], [7.243, 13.36, 9.061], [6.011, 10.466, 1.294], [8.012, 0.125, 10.584], [13.834, 7.459, 7.474], [0.686, 4.675, 5.917], [6.847, 9.136, 3.097], [14.49, 6.169, 13.123], [12.741, 3.523, 8.252], [6.678, 3.231, 6.016], [4.689, 9.422, 8.516], [13.198, 7.032, 9.695], [7.691, 1.449, 7.131], [10.749, 9.635, 4.062], [13.058, 12.335, 4.462], [0.26, 6.695, 10.919], [3.281, 1.788, 4.673], [9.642, 0.709, 13.748], [0.417, 0.393, 5.887], [1.244, 8.129, 7.185], [6.334, 8.806, 6.877], [0.078, 3.149, 0.771], [6.444, 0.274, 12.361], [13.491, 0.37, 13.863], [5.575, 12.121, 10.165], [14.668, 9.44, 14.481], [12.273, 8.945, 10.741], [2.906, 10.574, 0.807]], "Te": [[3.671, 11.759, 8.553], [1.215, 7.324, 14.715], [13.197, 6.551, 3.319], [12.2, 6.754, 14.042], [11.566, 4.267, 6.143], [2.18, 6.634, 5.389], [12.91, 10.957, 9.358], [9.419, 3.258, 13.241], [5.171, 2.398, 12.088], [1.885, 4.348, 2.094], [1.269, 11.472, 13.93], [8.18, 2.369, 9.426], [9.86, 0.991, 5.916], [7.356, 0.29, 14.733], [14.051, 1.764, 4.122], [8.052, 11.643, 0.482], [14.003, 13.77, 11.87], [12.661, 3.463, 1.585], [6.175, 9.667, 10.597], [11.802, 4.989, 10.149], [4.953, 1.513, 2.804], [9.71, 8.937, 10.779], [5.684, 4.674, 0.207], [1.217, 10.518, 6.321], [1.845, 3.272, 11.888], [11.958, 1.273, 8.958], [3.663, 5.657, 9.266], [7.759, 5.406, 6.72], [9.148, 12.092, 8.061], [11.342, 10.76, 14.283], [5.898, 14.519, 7.287], [10.315, 8.526, 6.393], [5.511, 6.96, 3.422], [4.229, 3.239, 6.544], [7.053, 5.68, 11.155], [4.624, 9.064, 14.571], [8.002, 7.794, 13.951], [1.761, 9.328, 2.686], [1.241, 1.358, 8.126], [4.682, 13.307, 12.189], [2.577, 14.217, 5.019], [10.057, 14.097, 11.723], [11.441, 14.65, 0.47], [6.25, 10.587, 5.099], [9.608, 6.005, 2.643], [4.404, 12.347, 1.818], [1.734, 8.755, 11.053], [9.133, 1.685, 3.262], [12.751, 2.55, 12.723], [14.28, 12.621, 2.259], [13.337, 13.747, 6.534], [10.534, 12.135, 4.105], [0.773, 0.731, 0.338]]}}, "run_times": ["melt and quench on a learned NEP in LAMMPS, and an anneal on PET-MAD-S 1.6, 6 runs (100 atoms): 1,051 to 1,115 s each on 4 vCPUs (AMD EPYC).", "r²SCAN+rVV10 relaxation in VASP, 6 runs (100 atoms): 494 to 1,816 s each on 16 vCPUs (AMD EPYC, Intel Xeon).", "r²SCAN response to a field in VASP, 2 runs (100 atoms): 2,548 to 2,716 s each on 16 vCPUs (AMD EPYC).", "r²SCAN+rVV10 force constants in VASP, 2 runs (100 atoms): 511 to 1,283 s each on 16 vCPUs (AMD EPYC, Intel Xeon).", "r²SCAN+rVV10 elastic constants in VASP, 6 runs (100 atoms): 749 to 2,393 s each on 16 vCPUs (AMD EPYC, Intel Xeon).", "HSE06 levels in VASP, 4 runs (100 atoms): 180 to 1,010 s each on 16 vCPUs (AMD EPYC, Intel Xeon).", "r²SCAN optical spectrum in VASP, 4 runs (100 atoms): 507 to 895 s each on 16 vCPUs (AMD EPYC, Intel Xeon).", "r²SCAN response to a field in VASP, with no result, 2 runs: 141 to 190 s each on 16 vCPUs (AMD EPYC, Intel Xeon)."]}